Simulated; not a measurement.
{"formula": "Ru2MnSi", "space_group": "Fm-3m", "property": "surface energy and work function", "of": {"face": "(1 1 1)", "termination": "half a plane of Si, with Ru at 0.84 Å beneath it as cut"}, "method": {"name": "r²SCAN on a slab", "program": "dft", "known_error": "In our r²SCAN tests on four faces of Fe and Ni, work functions were 0.25 to 1.0 eV too low, and Fe's mean surface energy matched measurement; other magnets' are untested."}, "notes": ["Those differ slightly, which adds to the error of any difference between the runs, and can by itself fail a check.", "The slab was started in the crystal's magnetic order, and no other was tried at the face.", "The surface stress is rough: in our test on one face of a metal, it went from 0.8 to 1.9 N/m with the mesh and the thickness.", "The moments are sizes, for each element's outermost atoms, however deep those lie. Each is within a sphere whose radius is about 0.4 of its atom's shortest bond, so a change in that bond at the face changes the value by that alone.", "The cut leaves half of one plane on each side, and a face that ends in a whole plane can have very different values.", "The cut breaks 26.7 Ru–Si (2.54 to 2.56 Å), 20.0 Mn–Si (2.94 Å), 20.0 Ru–Ru (2.93 Å) and 13.4 Ru–Mn (2.54 Å) bonds per nm², for the two new faces together.", "The slab is bare and stoichiometric. A learned potential (PET-OMat) chose its cut and starting positions, from which r²SCAN relaxed it. A reconstruction may have been missed, and no other thickness was tried.", "The remaining notes are on the crystal's structure and ground state.", "r²SCAN can give a metal moments that are too large, or that the real one lacks, and can choose the wrong order."], "caution": "The crystal's structure or ground state is in some doubt; see the notes after the results.", "structure": {"cell": {"a": 5.883}, "sites": [["Ru", "8c", 0.25, 0.25, 0.25], ["Mn", "4a", 0, 0, 0], ["Si", "4b", 0.5, 0.5, 0.5]], "relaxed_in": "r²SCAN", "starting_structure": "a calculated one from the Materials Cloud three-dimensional crystals database, as copied in the data set Massive Atomic Diversity", "slab": {"atoms": 32, "thickness_A": 13.6, "surface_cell": {"a": 4.16, "b": 7.2, "gamma": 90.0}}}, "values": {"surface_energy_J_per_m2": 3.08, "work_function_eV": 4.72, "tensile_surface_stress_averaged_over_directions_N_per_m": 0.6, "outer_atoms_move_out_from_slab_middle_A": {"Si": -0.28}, "moment_within_spheres_of_topmost_atoms_μB": {"Mn": {"least": 3.12, "greatest": 3.54}}, "their_moment_within_spheres_in_the_crystal_μB": {"Mn": 3.29}}, "ground_state": {"method": "r²SCAN", "program": "dft", "energy_above_hull_meV_per_atom": 0, "magnetic_order": "antiferromagnetic"}, "notes_on_the_results": {"notes": ["Another cut of this face gives 2.73 J/m², as the mean of its two sides.", "Another cut of this face gives 3.02 J/m², as the mean of its two sides.", "The remaining notes are on the crystal's structure and ground state.", "In its magnetic order, a distortion shifts atoms by up to 0.01 Å, which is averaged out in the structure that is given."]}, "run_times": {"this_property": ["The learned potential PET-OMat, first guess at the structure, which DFT may not use (8 atoms): 10 s on 4 vCPUs (Intel Xeon).", "The learned potential PET-OMat, screening and relaxations of candidate slabs, 3 runs (at most 96 atoms): from 20 s (1 face) to 60 s (7 faces) on 16 vCPUs, summing to 1.7 min.", "r²SCAN relaxation in a fixed cell, 4 runs (spin-polarised, cell with vacuum, 5 steps): from 25 s (16 atoms, 81 k-points) to 87 s (32 atoms, 45 k-points) on 16 vCPUs (AMD EPYC), summing to 4.2 min.", "r²SCAN single point, 8 runs (spin-polarised): from 20 s (8 atoms, 2,048 k-points) to 2.4 min (32 atoms, 104 k-points, cell with vacuum) on 16 vCPUs (AMD EPYC), summing to 8.2 min.", "r²SCAN relaxation in a fixed cell (16 atoms, 81 k-points, spin-polarised, cell with vacuum, 4 steps): 83 s on 16 vCPUs (AMD EPYC).", "r²SCAN single point (16 atoms, 169 k-points, spin-polarised, cell with vacuum): 54 s on 16 vCPUs (AMD EPYC).", "Together these used 4.4 vCPU-hours.", "These runs were for 5 cuts of its faces together."]}}